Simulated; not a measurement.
{"fragment": "AlF3", "formula": "AlF3", "face": "NiAl(100)", "about": "Part of a network of reactions for the thermal atomic layer deposition of NiAl on itself. The slab was cut from the crystal at rev-vdW-DF2's lattice (a = 2.881 Å), and is 8.6 Å thick, with its lowest 57% of atoms held and Al outermost. In rev-vdW-DF2 its surface energy is 26% above that of the lowest face that was tried, (110), at chemical potentials midway between those of the film's equilibria with its two neighbouring solids. In rev-vdW-DF2's tests of this slab with Cl, CO and an adatom, a finer k-mesh than the energies' moved an energy of adsorption by up to 0.02 eV (1.4%), a wider cell (where the site was the same) by 0.007 eV (0.4%), and more held layers by 0.03 eV (1.9%), where the percentages are of those energies' mean size.", "method": "Plane-wave PAW DFT. rev-vdW-DF2 made the structures and vibrations, from starts that learned potentials proposed, and r²SCAN+rVV10, optB88-vdW and RPBE are single points on those structures. optB88-vdW is close kin to rev-vdW-DF2, so their agreement shows little, and RPBE has no dispersion, so it binds large fragments too weakly. A star marks what is adsorbed. Each fragment is alone in its cell on a clean face, where a film that grows is crowded and rough. Energies are electronic, with no zero-point energy unless they say so. The slab is Al48Ni36, with its lowest 48 atoms held, in a cell of 1.00 nm² by 25 Å, with a dipole correction. Its k-mesh is 2×2 shifted for structures and 3×3 shifted for energies, which are extrapolated from a Gaussian smearing of 0.2 eV. Each energy had a search for lower electronic states. rev-vdW-DF2's also tested for a magnet, and the other methods have spin only where it found one. Free molecules and solids were relaxed in rev-vdW-DF2 too, in cells and meshes of their own, and each method has one cutoff for them and the slab. Atoms count as bonded within 1.22 times the sum of their covalent radii plus 0.1 Å, and hollows of different stacking aren't told apart. Wavenumbers are with the slab held still, so by the reduced mass the stretch of a bond to one of its atoms is too low, by up to about half where that atom is much the lighter.", "search": "The learned potential PET-MAD relaxed 112 starts, which were made by docking it at random sites. It then tried 64 changes to the lowest. Another learned potential relaxed 144 more starts. DFT relaxed 4 of the proposed structures.", "known_errors": ["Against 9 binding energies of H, O and small molecules on Ru, Rh and Ir, derived from measurements, the mean absolute error was 0.33 eV (29% of the mean size) in rev-vdW-DF2, 0.49 (43%) in r²SCAN+rVV10, 0.33 (29%) in optB88-vdW and 0.29 (25%) in RPBE. In rev-vdW-DF2, all of them were too strong. RPBE's error is mostly that of NH₃ and two alkanes, which it binds too weakly or not at all. In rev-vdW-DF2, 7 differences between them of over 0.2 eV (0.61 on average) were 25% off, and 100% had the right sign. So rev-vdW-DF2 missed our pass mark (0.2 eV and 25%, with differences under 50% off and 85% right in sign). Trends between faces are barely tested. No measured case had a halogen, a precursor or a large ligand, or was on Mo or a compound.", "In all 26 whole reactions that were checked against tabulated enthalpies (of metal halides, carbonyls and RuO₄), all four methods put the way from the gaseous precursor to the film too far uphill, by a mean 1.6 to 1.9 eV a molecule (47% to 57% of the mean size). Their spread doesn't show this error, and how it's shared among the steps is unknown.", "A random 75 early fragments were searched again, about three times as hard and from another seed. In rev-vdW-DF2 that found a state over 0.1 eV lower (3% of a mean formation energy) in 6 of them, by at most 0.8 eV. The larger ones among them had had about 50 to 65 starts on PET-MAD, where later ones have 112."], "first_starts_that_became_something_else_on_PET-MAD": {"AlF2* + F*": 3}, "adsorption_energy_eV": {"reaction": "AlF3(g) → AlF3*", "rev-vdW-DF2": -2.73, "r²SCAN+rVV10": -3.11, "optB88-vdW": -2.79, "RPBE": -2.08, "range": "1.03 eV, 38% of their mean size (0.38 eV without RPBE)", "signs": "agree"}, "formation_energy_eV": {"reaction": "Al(solid) + 3 HF(g) → AlF3* + 1.5 H2(g)", "rev-vdW-DF2": -6.45, "r²SCAN+rVV10": -6.9, "optB88-vdW": -6.86, "RPBE": -5.6, "range": "1.30 eV, 20% of their mean size (0.45 eV without RPBE)", "signs": "agree"}, "desorption": {"about": "Whole, by detailed balance with an ideal gas, assuming that every collision sticks with no barrier, on 15 sites a nm². It may react sooner. The adsorbate's atoms vibrate harmonically on a rigid slab, with imaginary modes and those under 50 cm⁻¹ raised to that, which understates the entropy of what is loosely bound.", "°C": [200, 300, 400], "rev-vdW-DF2_zero_point_change_on_adsorbing_eV": 0.01, "free_energy_of_adsorption_at_10_Pa_eV": {"rev-vdW-DF2": [-1.46, -1.21, -0.96], "r²SCAN+rVV10": [-1.85, -1.6, -1.35], "optB88-vdW": [-1.53, -1.28, -1.03], "RPBE": [-0.82, -0.57, -0.32]}, "log10_rate_constant_per_s": {"rev-vdW-DF2": [-11.7, -6.8, -3.3], "r²SCAN+rVV10": [-15.8, -10.1, -6.2], "optB88-vdW": [-12.4, -7.4, -3.9], "RPBE": [-4.8, -1.1, 1.5], "range": [11.0, 9.0, 7.7], "range_without_RPBE": [4.1, 3.3, 2.9]}}, "in_rev-vdW-DF2": {"bonded": "Al to 4 Al; F to 1 Al (×2)", "bonds_to_the_slab_Å": {"Al1–Al(s)": [2.79, 2.81, 3.06, 3.07], "F2–Al(s)": [1.84], "F3–Al(s)": [1.84]}, "own_bonds_Å": {"Al1–F2": 1.87, "Al1–F3": 1.87, "Al1–F4": 1.66}, "bader_charge_e": -1.22, "bader_charges_e": {"Al1": 1.56, "F2": -0.95, "F3": -0.95, "F4": -0.87}, "work_function_eV": {"clean": 4.22, "with_it": 4.99}, "largest_move_of_a_slab_atom_Å": 0.11, "wavenumbers_cm-1": "68 93 125 141 146 195 261 377 404 418 425 815", "poses_and_their_eV_above_it_on_the_structures_mesh": [["Al to 4 Al; F to 1 Al (×2)", 0.0], ["Al to 3 Al; F to 1 Al (×2)", 0.02], ["Al to 4 Al and 1 Ni; F to 1 Al (×3)", 0.23]], "structure_Å": "Al1 0.00 0.00 2.09; F2 1.80 0.43 1.80; F3 -0.32 1.82 1.79; F4 -0.17 -0.23 3.72; Al(s) -0.31 2.23 0.00; Al(s) 2.16 0.58 0.00; Al(s) -1.87 -0.29 0.02; Al(s) 0.42 -1.82 0.03"}, "run_times": ["a search for a fragment's poses with the learned potential PET-MAD (88 atoms): 611 s on 16 vCPUs (Intel Xeon).", "relaxations with a learned potential, and not DFT (88 atoms): 21 s on one shared H100.", "rev-vdW-DF2 relaxation of a slab, 5 runs (84 to 88 atoms): 37 to 110 s each on 16 vCPUs (AMD EPYC, Intel Xeon).", "rev-vdW-DF2 single point on a slab, with a search for lower electronic states, 4 runs (84 to 88 atoms): 25 to 516 s each on 16 vCPUs (AMD EPYC, Intel Xeon).", "r²SCAN+rVV10 single point on a slab, with a search for lower electronic states, 2 runs (84 to 88 atoms): 214 to 236 s each on 16 vCPUs (Intel Xeon).", "optB88-vdW single point on a slab, with a search for lower electronic states, 2 runs (84 to 88 atoms): 37 to 44 s each on 16 vCPUs (AMD EPYC).", "RPBE single point on a slab, with a search for lower electronic states, 2 runs (84 to 88 atoms): 58 to 79 s each on 16 vCPUs (Intel Xeon).", "rev-vdW-DF2 force constants of an adsorbate by finite differences in the DFT code (88 atoms): 832 s on 16 vCPUs (Intel Xeon)."]}